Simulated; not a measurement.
{"formula": "Zr(NH3)F4", "space_group": "P-1", "property": "band gap under pressure", "method": {"name": "r²SCAN+rVV10, from cells of slightly less and more volume with the shape and atoms relaxed, at 0 K", "program": "dft", "known_error": "In our tests of r²SCAN on nine mostly stiff crystals without moments, the gap's dE/d ln V was on average 1.0 eV from the measured one and its dE/dP 7 meV per GPa, though a soft crystal's error per GPa can be many times that."}, "notes": ["Its molecules, chains or layers are only weakly bound to one another, so the modulus, and any slope per GPa, is rough.", "The remaining notes are on the crystal's structure and ground state.", "The gap in r²SCAN+rVV10 is typically 20 to 30% too narrow, by our tests."], "caution": "Some of these results are doubtful; see the notes after them.", "values": {"gap_slope_with_pressure_meV_per_GPa": -14.1, "gap_slope_with_log_volume_eV": 0.57, "least_direct_gap_slope_with_log_volume_eV": 0.17, "hydrostatic_bulk_modulus_GPa": 40.4}, "structure": {"cell": {"a": 5.957, "b": 7.935, "c": 8.532, "alpha": 106.66, "beta": 104.86, "gamma": 106.31}, "sites": [["Zr", "2i", 0.2171, 0.2888, 0.3714], ["Zr", "2i", 0.2412, 0.7856, 0.3365], ["N", "2i", 0.17, 0.3559, 0.8722], ["N", "2i", 0.2009, 0.8551, 0.821], ["H", "2i", 0.1917, 0.29, 0.9585], ["H", "2i", 0.2142, 0.8865, 0.948], ["H", "2i", 0.2169, 0.4961, 0.9448], ["H", "2i", 0.3008, 0.7722, 0.796], ["H", "2i", 0.2944, 0.3458, 0.8109], ["H", "2i", 0.2919, 0.9774, 0.8097], ["F", "2i", 0.01, 0.7053, 0.4751], ["F", "2i", 0.0912, 0.9949, 0.342], ["F", "2i", 0.1418, 0.4835, 0.2624], ["F", "2i", 0.2485, 0.1699, 0.1448], ["F", "2i", 0.2889, 0.7434, 0.1099], ["F", "2i", 0.3936, 0.5733, 0.5839], ["F", "2i", 0.4239, 0.2676, 0.6053], ["F", "2i", 0.453, 0.951, 0.6108]], "relaxed_in": "r²SCAN+rVV10", "starting_structure": "a calculated one from the Materials Project"}, "ground_state": {"method": "r²SCAN+rVV10", "program": "dft", "energy_above_hull_meV_per_atom": 0, "band_gap_eV": 5.48, "magnetic_order": "none"}, "notes_on_the_results": {"notes": ["With 2% less and more volume (steps of 0.02 in ln V), and the shape and atoms relaxed, the pressure changes by +0.87 and −0.75 GPa, which is a bulk modulus of 40.4 GPa. Each 1% of volume changes a by 0.36%, b by 0.24% and c by 0.33%, and the angles too.", "The r²SCAN+rVV10 gap changes by −11 meV when squeezed and by +12 meV when stretched, so dE/d ln V is 0.57 eV and dE/dP is −14.1 meV per GPa.", "The least direct gap changes by −3 meV when squeezed and by +4 meV when stretched, so its dE/d ln V is 0.17 eV and its dE/dP is −4.1 meV per GPa.", "A slope of under 1 eV in the volume is within the method's error, so even its sign is unsure."]}, "run_times": {"this_property": ["r²SCAN+rVV10 relaxation in a fixed cell, 11 runs (36 atoms, 120 k-points): from 16 s (1 step) to 80 s (7 steps) on 16 vCPUs (AMD EPYC), summing to 9.0 min.", "r²SCAN+rVV10 single point with band energies, 3 runs (36 atoms, 36 k-points, bands at 77 k-points): 12 to 18 s each on 16 vCPUs (AMD EPYC), summing to 45 s.", "Together these used 2.6 vCPU-hours."]}}